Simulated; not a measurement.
{"formula": "In3AsTe3", "space_group": "Cm", "property": "band gap under pressure", "method": {"name": "r²SCAN+rVV10, from cells of slightly less and more volume with the shape and atoms relaxed, at 0 K", "program": "dft", "known_error": "In our tests of r²SCAN on nine mostly stiff crystals without moments, the gap's dE/d ln V was on average 1.0 eV from the measured one and its dE/dP 7 meV per GPa, though a soft crystal's error per GPa can be many times that."}, "notes": ["The remaining notes are on the crystal's structure and ground state.", "The ground state's two gaps alone don't show whether spin–orbit coupling has inverted the bands."], "caution": "Some of these results are doubtful; see the notes after them.", "structure": {"cell": {"a": 14.467, "b": 4.343, "c": 7.574, "beta": 99.51}, "sites": [["In", "2a", 0, 0, 0], ["In", "2a", 0.2426, 0, 0.774], ["In", "2a", 0.4942, 0, 0.5207], ["As", "2a", 0.4293, 0, 0.8245], ["Te", "2a", 0.1902, 0, 0.1027], ["Te", "2a", 0.6894, 0, 0.5347], ["Te", "2a", 0.9116, 0, 0.3126]], "relaxed_in": "r²SCAN+rVV10", "starting_structure": "a calculated one, made by putting other elements into a structure from the Materials Project or the Crystallography Open Database and relaxing it with the learned potential PET-OMat"}, "values": {"gap_slope_with_pressure_meV_per_GPa": 109, "gap_slope_with_log_volume_eV": -3.59, "least_direct_gap_slope_with_log_volume_eV": -3.59, "hydrostatic_bulk_modulus_GPa": 33.1}, "ground_state": {"method": "r²SCAN+rVV10", "program": "dft", "energy_above_hull_meV_per_atom": 9, "band_gap_eV": 0.11, "band_gap_with_spin_orbit_eV": 0.06, "magnetic_order": "none"}, "notes_on_the_results": {"notes": ["With 1% less and more volume (steps of 0.01 in ln V), and the shape and atoms relaxed, the pressure changes by +0.34 and −0.32 GPa, which is a bulk modulus of 33.1 GPa. Each 1% of volume changes a by 0.32%, b by 0.30% and c by 0.36%, and the angles too.", "The r²SCAN+rVV10 gap changes by +36 meV when squeezed and by −36 meV when stretched, so dE/d ln V is −3.59 eV and dE/dP is 108.5 meV per GPa.", "The gap stays direct, so the least direct gap has nearly the same slope.", "Spin–orbit coupling may invert the bands, and these values, which leave it out, could then be far off.", "The remaining notes are on the crystal's structure and ground state.", "In r²SCAN+rVV10, a gap as narrow as this crystal's is often half the real one, or less."]}, "run_times": {"this_property": ["r²SCAN+rVV10 relaxation in a fixed cell, 7 runs (7 atoms, 160 k-points): from 11 s (1 step) to 28 s (5 steps) on 16 vCPUs (AMD EPYC), summing to 2.4 min.", "r²SCAN+rVV10 single point with band energies, 3 runs (7 atoms): from 13 s (96 k-points, bands at 141 k-points) to 19 s (96 k-points, bands at 168 k-points) on 16 vCPUs (AMD EPYC), summing to 48 s.", "Together these used 51 vCPU-minutes."]}}